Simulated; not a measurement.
{"formula": "Hf2CoIrBi2", "space_group": "Pm", "property": "refractive index and optical absorption", "method": {"name": "r²SCAN with spin–orbit coupling, by independent particles, with the shift that would give HSE06's gap without the coupling, and without excitons, local fields or phonons", "program": "dft", "known_error": "In our tests it missed 15 measured gaps of compounds of Tl, Pb or Bi by 0.4 eV on average, mostly too low, and eight refractive indices were 4% too high."}, "notes": ["Each transition is smeared by 0.1 eV, which limits how well an onset is placed.", "The onsets share the error of HSE06's gap. In our tests on eight compounds of Cr, Fe, Co or Ni without moments, HSE06's gap was always wider than the measured one, by 0.5 to 2.3 eV, about as much as it lay above plain r²SCAN's.", "The remaining notes are on the crystal's structure and ground state.", "r²SCAN puts the magnetic metals Cr, Fe and Co too low in energy beside many of their compounds, so one that has been made can seem unstable, most of all where that element is among its competing phases.", "Without spin–orbit coupling, the gap in r²SCAN of a compound of Pb, Bi or Po can be far wider than the real one, as it is in PbTe and Bi₂Te₃."], "caution": "Some of these results are doubtful; see the notes after them.", "values": {"refractive_index_at_long_wavelengths": 4.18, "electronic_permittivity": 17.5, "refractive_index_at_589_nm": 5.14, "refractive_index_at_589_nm_by_polarisation": {"at 28° from a": 5.11, "along b": 5.11, "at 38° from c": 5.19}, "birefringence_at_long_wavelengths": 0.022, "birefringence_at_589_nm": 0.089, "abbe_number": null, "onset_of_direct_absorption_at_1_per_μm_eV": 0.78, "onset_above_band_gap_eV": 0.0, "onset_of_direct_absorption_at_10_per_μm_eV": 1.92, "direct_absorption_at_589_nm_per_μm": 17, "efficiency_of_an_ideal_solar_cell_0.5_μm_thick_by_direct_absorption_percent": 23.1}, "structure": {"cell": {"a": 7.716, "b": 4.445, "c": 14.752, "beta": 99.87}, "sites": [["Hf", "1a", 0, 0, 0], ["Hf", "1a", 0.2455, 0, 0.7489], ["Hf", "1a", 0.4942, 0, 0.4927], ["Hf", "1a", 0.752, 0, 0.2505], ["Hf", "1b", 0.2485, 0.5, 0.2512], ["Hf", "1b", 0.4964, 0.5, 0.0004], ["Hf", "1b", 0.7483, 0.5, 0.7484], ["Hf", "1b", 0.9981, 0.5, 0.4925], ["Co", "1a", 0.0628, 0, 0.1884], ["Co", "1a", 0.3088, 0, 0.9377], ["Co", "1a", 0.8112, 0, 0.4326], ["Co", "1b", 0.3088, 0.5, 0.4322], ["Ir", "1a", 0.5583, 0, 0.6836], ["Ir", "1b", 0.0594, 0.5, 0.684], ["Ir", "1b", 0.5617, 0.5, 0.1876], ["Ir", "1b", 0.8113, 0.5, 0.9377], ["Bi", "1a", 0.1233, 0, 0.372], ["Bi", "1a", 0.3614, 0, 0.1215], ["Bi", "1a", 0.6107, 0, 0.8754], ["Bi", "1a", 0.869, 0, 0.6139], ["Bi", "1b", 0.1344, 0.5, 0.8771], ["Bi", "1b", 0.3693, 0.5, 0.6142], ["Bi", "1b", 0.6257, 0.5, 0.3785], ["Bi", "1b", 0.887, 0.5, 0.1294]], "relaxed_in": "r²SCAN", "starting_structure": "a calculated one from the Open Quantum Materials Database"}, "ground_state": {"method": "r²SCAN", "program": "dft", "energy_above_hull_meV_per_atom": 13, "magnetic_order": "none"}, "notes_on_the_results": {"notes": ["Every transition is moved up by 0.32 eV, which without the coupling would make the least direct gap 0.85 eV, as in HSE06. The coupling narrows r²SCAN's least direct gap by 0.07 eV, to 0.46 eV, which the shift makes 0.78 eV. It narrows r²SCAN's band gap by 0.07 eV, and the same change turns the 0.85 eV in HSE06 into 0.78 eV.", "The polarisations' onsets lie close together: their spread, from where one reaches 1 per μm to where all do, is 0.03 eV.", "Up to 8 eV, the mean ε₂, smoothed by 0.1 eV, has peaks of 22 at 2.7 eV and 23 at 3.6 eV.", "Light of 589 nm lies above the direct gap, so the index there is the real part of a complex one, which we haven't tested and which can change fast with the wavelength. The mean index rises by 0.4156 from 656 to 486 nm, for an Abbe number of 10.0, which doesn't count, since the crystal absorbs at or near those wavelengths.", "Sunlight (AM1.5G) offers 56.0 mA/cm² above the band gap of 0.78 eV, of which a film 500 nm thick on a mirror, with no reflection at its front, absorbs 51.0. With only the radiative loss of a perfect absorber with that gap, a film's efficiency would be 23.1%.", "Without the coupling, by the same functional and shift, absorption would reach 1 per μm at 0.85 eV, which is at its band gap of 0.85 eV; at 589 nm the absorption would be 14 per μm and the index 5.02; a film's efficiency would be 25.2%.", "The coupling could be strong enough here to have inverted the bands, which this crystal's symmetry wouldn't show. If it has, this isn't an ordinary insulator's spectrum.", "The remaining notes are on the crystal's structure and ground state.", "The ground state's band edges weren't searched for again with spin–orbit coupling, so its gap with that may be too wide."]}, "run_times": {"this_property": ["r²SCAN single point (24 atoms, 18 k-points): 46 s on 4 vCPUs (Intel Xeon).", "HSE06 single point with band energies (24 atoms, 32 k-points, bands at 3 k-points): 2.4 min on 32 vCPUs (Intel Xeon).", "r²SCAN+SOC single point with band energies (24 atoms, 36 k-points, with a search for the band edges over many further k-points): 80 s on 16 vCPUs (AMD EPYC).", "r²SCAN+SOC ground state and band symmetries (24 atoms, 48 k-points): 37 min on 16 vCPUs (Intel Xeon).", "r²SCAN+SOC single point with independent-particle optics (24 atoms, 32 k-points, 256-point k-mesh for the optics, 814 bands): 37 min on 16 vCPUs (Intel Xeon).", "r²SCAN single point with independent-particle optics, 2 runs (24 atoms, 407 bands): 4.2 min (70 k-points, k·p interpolation between the k-points) and 6.3 min (32 k-points, 256-point k-mesh for the optics) on 16 vCPUs (Intel Xeon).", "Together these used 24 vCPU-hours."]}}